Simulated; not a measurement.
{"material": "amorphous SiO₂/largely crystalline HfO₂ with an oxide layer of 75% Al and 25% Ti", "family": "dipole layers between amorphous silica and largely crystalline hafnia", "design": {"dopant": "Al", "codopant": "Ti", "share": 25}, "added_cations_1e14_per_cm2": {"Al": 5.44, "Ti": 1.81}, "method": "Learned potentials made this structure. NEP89 quenched the two films, and PET-MAD relaxed them, and then, with every mass set to 25 u, melted the middle of the stack at 5000 K, held it at 3200 K for 4.5 ps, cooled it to 1400 K in 9 ps and then to 100 K, and relaxed it. r²SCAN at 500 eV (PAW, Γ point, dipole correction) then relaxed it for up to 12 steps, towards 0.12 eV/Å. Atoms tagged 0 stayed where the potentials put them, and those tagged 2 moved as one body. The undoped stacks' and crystalline oxides' values were calculated beforehand in the DFT code, with the same PAW files. A threshold shift is the vacuum step of a blank, which is the same stack with a layer of HfO₂, less this stack's.", "check_against_measurements": "This method missed its check: for six elements, differences between mean shifts were 0.32 V off, where 0.25 was allowed and predicting no change gives 0.44. That supports a large change's direction, and not its size. The other quantities are unchecked. Measured with Al alone, in other stacks: +40 mV for each 10¹⁴/cm² (Suarez-Segovia et al., IEEE Electron Device Letters), and +0.12 V for 0.56 nm of its oxide (Zheng et al., IEEE Transactions on Electron Devices, 2022). Measured with Ti alone, in other stacks: about +0.25 V for 1 nm of its oxide (Maeng et al., Applied Physics Letters 96, 082905, 2010).", "limits": "There is no silicon channel, gate metal or fixed charge, and the layer was put at the interface by hand. The potentials have no explicit long-range electrostatics. PET-MAD's energies favour large dipoles more than r²SCAN's do, so it probably exaggerates differences between layers. The slab's free faces can set its gap. The melt's height is fixed by an assumed volume for each oxide, which the added thickness mostly repeats.", "note": "This is one small glass. Its step scatters from glass to glass by 0.6 to 1.2 V, depending on the layer, so only the mean of many is a prediction. A state's shares are as the DFT code divides it among the atoms, and another division would give other shares.", "zero_of_the_shifts": "The blank only adds HfO₂ to HfO₂, which should shift nothing, yet its vacuum step lies 0.26 ± 0.05 V from that of the stack with no layer, for an unknown cause. So the zero of these shifts is unsure by about that much, and those from the blank were mostly more negative than the measured ones.", "threshold_shift_of_all_cells_V": {"mean": 0.167, "standard_error": 0.069, "cells": 128, "mean_from_the_stack_with_no_layer": 0.431}, "r2SCAN": {"vacuum_step_hafnia_less_silica_eV": -2.688, "slab_gap_eV": 2.953, "highest_filled_state_shares": {"O": 0.96, "Si": 0.03, "Hf": 0.0, "Al": 0.01, "Ti": 0.0}, "lowest_empty_state_shares": {"O": 0.2, "Si": 0.0, "Hf": 0.05, "Al": 0.01, "Ti": 0.74}, "threshold_shift_V": 0.76, "largest_force_left_eV_per_angstrom": 0.118, "dopants": {"Al": {"effective_coordination_number": 3.83, "oxygen_bond_angstrom": 1.756, "share_of_its_oxygens_on_Si": 0.68, "share_of_its_oxygens_on_Hf": 0.32}, "Ti": {"effective_coordination_number": 4.29, "oxygen_bond_angstrom": 1.871, "share_of_its_oxygens_on_Si": 0.2, "share_of_its_oxygens_on_Hf": 0.7}}, "Si_O_Si_bridges": 38, "oxygens_on_one_Si": 20, "O_O_bonds": 0}, "structure_from_the_learned_potentials": {"cell_angstrom": [10.5, 10.5, 28.0], "elements": "O O O O Si O O Si Si Si O O Si O O O O Si Si O O O O O Si Si O Si O O O O O Si Si Si O Si Si Si Si O O O O O O Si O O O O O O O O O O Si Si Si O O Si O O Si O O O Si O O O O O Hf O O Hf O O O O Hf O O O O O O O Hf O Hf O Hf O O Hf O O Hf Hf Hf Hf O Hf Hf O O Hf O O Hf O O O O O O Hf Hf O Hf O O O O O Hf Hf Hf O O Hf O Hf O O Hf O O O O O O Al Al O Al O Al O Ti O Ti O O O O Al Al O O", "tags": "101101000001100010010001011001010111111110001101100101011110111010010001211112222122122111112211122211121112211212122121211121121212222212211222111111111111111111111", "positions_angstrom": [[1.305, 7.394, 11.706], [8.428, 9.501, 7.184], [1.242, 2.679, 9.341], [4.152, 7.121, 11.453], [6.46, 1.243, 5.708], [7.202, 9.476, 12.222], [7.334, 5.438, 5.425], [0.918, 10.482, 6.222], [5.293, 10.36, 7.953], [8.407, 6.592, 5.883], [3.147, 2.494, 5.791], [8.333, 6.714, 13.413], [8.156, 9.351, 10.812], [2.041, 4.934, 5.761], [6.105, 4.55, 7.675], [6.341, 0.931, 7.3], [5.439, 0.14, 9.536], [0.314, 2.493, 8.035], [7.405, 8.448, 7.88], [2.555, 8.116, 9.155], [0.814, 1.424, 6.945], [8.409, 8.034, 5.053], [5.873, 8.886, 7.491], [4.869, 5.16, 9.94], [0.693, 5.272, 6.629], [5.718, 1.628, 10.212], [5.553, 1.378, 11.777], [3.574, 0.929, 5.836], [9.287, 2.164, 8.428], [4.787, 2.662, 9.414], [3.861, 0.274, 7.312], [0.887, 9.939, 13.302], [2.281, 0.068, 5.324], [1.202, 7.899, 8.321], [0.072, 9.43, 14.59], [8.11, 5.753, 12.153], [6.719, 6.21, 11.424], [10.3, 7.345, 10.95], [8.703, 1.868, 9.92], [6.103, 6.95, 16.001], [1.989, 0.28, 12.423], [7.872, 6.982, 7.375], [10.147, 10.115, 5.274], [5.003, 0.852, 5.038], [2.934, 9.71, 11.677], [10.481, 7.801, 9.412], [0.218, 3.897, 7.294], [7.923, 3.089, 13.776], [1.129, 1.033, 11.285], [9.927, 5.966, 5.858], [1.153, 6.205, 7.857], [9.562, 9.497, 18.078], [7.592, 0.254, 5.048], [8.979, 9.332, 14.462], [3.555, 4.084, 7.802], [7.175, 2.32, 9.959], [6.407, 2.963, 14.491], [7.889, 4.212, 12.603], [0.806, 2.57, 10.917], [6.264, 4.364, 6.043], [5.114, 5.832, 11.401], [8.657, 0.293, 10.341], [9.451, 5.977, 11.19], [4.898, 4.13, 8.715], [9.669, 2.692, 10.924], [6.743, 2.852, 5.593], [3.355, 4.049, 6.176], [1.503, 3.589, 11.938], [0.94, 9.397, 7.426], [4.732, 4.597, 5.488], [8.635, 9.6, 5.575], [7.55, 8.57, 9.522], [4.454, 9.586, 21.147], [4.887, 7.914, 16.577], [8.188, 1.271, 16.296], [3.87, 3.651, 15.115], [2.315, 3.359, 13.79], [7.223, 0.84, 22.906], [1.925, 9.585, 20.94], [0.683, 2.587, 22.529], [7.222, 7.842, 22.918], [10.179, 5.557, 16.541], [7.222, 4.335, 22.913], [4.779, 4.341, 22.955], [4.488, 9.201, 15.05], [4.779, 7.835, 22.958], [4.458, 2.589, 21.142], [5.648, 2.349, 17.092], [4.591, 0.739, 19.29], [8.328, 4.795, 19.231], [7.211, 6.655, 17.164], [3.082, 8.211, 19.212], [5.928, 2.587, 22.535], [9.701, 9.586, 21.15], [4.174, 4.074, 17.238], [0.437, 10.387, 15.857], [6.11, 2.047, 19.102], [4.781, 0.839, 22.958], [7.174, 6.095, 20.957], [5.926, 9.586, 22.538], [1.508, 7.649, 17.245], [4.477, 5.993, 18.24], [9.931, 0.819, 17.223], [0.677, 6.087, 22.531], [1.471, 2.896, 18.794], [1.097, 9.106, 18.746], [0.699, 4.861, 18.943], [3.34, 7.837, 21.426], [5.922, 6.088, 22.538], [3.073, 4.279, 19.357], [1.892, 5.739, 14.211], [8.587, 7.839, 21.44], [0.953, 3.226, 15.059], [7.172, 9.588, 20.953], [6.397, 6.065, 18.967], [4.457, 6.089, 21.138], [10.035, 4.341, 22.96], [6.342, 10.219, 17.357], [1.976, 7.84, 22.904], [5.776, 4.014, 18.87], [9.703, 6.09, 21.145], [2.422, 6.198, 18.753], [7.602, 9.398, 18.79], [2.872, 2.619, 17.534], [3.343, 4.338, 21.423], [0.942, 0.759, 18.72], [3.254, 8.221, 13.997], [1.929, 2.59, 20.94], [5.916, 8.184, 19.068], [1.976, 4.334, 22.898], [4.536, 9.43, 18.204], [3.344, 0.837, 21.424], [8.59, 4.339, 21.438], [10.036, 0.838, 22.958], [9.705, 2.591, 21.146], [0.681, 9.585, 22.53], [2.453, 5.298, 16.874], [8.593, 0.838, 21.435], [1.976, 0.835, 22.894], [6.418, 7.988, 14.739], [9.658, 6.06, 18.574], [1.926, 6.094, 20.945], [10.034, 7.835, 22.962], [7.178, 2.593, 20.951], [10.328, 2.813, 17.466], [8.061, 1.584, 13.22], [2.681, 1.407, 13.373], [2.92, 8.184, 10.852], [7.827, 8.339, 13.655], [0.439, 7.474, 19.466], [5.262, 4.313, 14.285], [8.807, 3.633, 14.972], [10.138, 3.81, 15.992], [5.844, 0.194, 14.43], [6.504, 1.282, 15.902], [3.589, 10.059, 16.582], [1.264, 6.35, 15.899], [8.366, 7.569, 19.359], [4.819, 4.841, 12.684], [0.654, 7.871, 14.696], [5.565, 5.497, 15.554], [6.647, 0.621, 12.865], [1.86, 7.337, 13.44], [9.356, 8.533, 11.542], [7.928, 0.905, 19.26]]}, "structure_after_r2SCAN": {"cell_angstrom": [10.5, 10.5, 28.0], "elements": "O O O O Si O O Si Si Si O O Si O O O O Si Si O O O O O Si Si O Si O O O O O Si Si Si O Si Si Si Si O O O O O O Si O O O O O O O O O O Si Si Si O O Si O O Si O O O Si O O O O O Hf O O Hf O O O O Hf O O O O O O O Hf O Hf O Hf O O Hf O O Hf Hf Hf Hf O Hf Hf O O Hf O O Hf O O O O O O Hf Hf O Hf O O O O O Hf Hf Hf O O Hf O Hf O O Hf O O O O O O Al Al O Al O Al O Ti O Ti O O O O Al Al O O", "tags": "101101000001100010010001011001010111111110001101100101011110111010010001211112222122122111112211122211121112211212122121211121121212222212211222111111111111111111111", "positions_angstrom": [[1.302, 7.361, 11.584], [8.428, 9.501, 7.184], [1.257, 2.689, 9.318], [4.159, 7.163, 11.391], [6.46, 1.243, 5.708], [7.193, 9.45, 12.143], [7.334, 5.438, 5.425], [0.918, 10.482, 6.222], [5.293, 10.36, 7.953], [8.407, 6.592, 5.883], [3.147, 2.494, 5.791], [8.341, 6.642, 13.334], [8.177, 9.336, 10.767], [2.041, 4.934, 5.761], [6.105, 4.55, 7.675], [6.341, 0.931, 7.3], [5.431, 0.132, 9.534], [0.314, 2.493, 8.035], [7.405, 8.448, 7.88], [2.565, 8.119, 9.085], [0.814, 1.424, 6.945], [8.409, 8.034, 5.053], [5.873, 8.886, 7.491], [4.859, 5.197, 9.894], [0.693, 5.272, 6.629], [5.702, 1.62, 10.198], [5.492, 1.376, 11.759], [3.574, 0.929, 5.836], [9.287, 2.164, 8.428], [4.792, 2.676, 9.423], [3.861, 0.274, 7.312], [0.836, 9.913, 13.178], [2.281, 0.068, 5.324], [1.201, 7.903, 8.273], [0.046, 9.36, 14.452], [8.1, 5.731, 12.038], [6.719, 6.27, 11.352], [10.291, 7.32, 10.857], [8.714, 1.846, 9.909], [6.059, 6.946, 15.814], [1.968, 0.249, 12.342], [7.872, 6.982, 7.375], [10.147, 10.115, 5.274], [5.003, 0.852, 5.038], [2.934, 9.7, 11.609], [10.461, 7.829, 9.346], [0.218, 3.897, 7.294], [7.86, 3.066, 13.597], [1.13, 1.026, 11.217], [9.927, 5.966, 5.858], [1.153, 6.205, 7.857], [9.467, 9.501, 17.878], [7.592, 0.254, 5.048], [8.951, 9.273, 14.363], [3.555, 4.084, 7.802], [7.18, 2.267, 9.982], [6.351, 2.941, 14.325], [7.83, 4.177, 12.416], [0.808, 2.563, 10.87], [6.264, 4.364, 6.043], [5.119, 5.879, 11.329], [8.712, 0.262, 10.309], [9.441, 5.949, 11.081], [4.898, 4.13, 8.715], [9.675, 2.674, 10.918], [6.743, 2.852, 5.593], [3.355, 4.049, 6.176], [1.519, 3.584, 11.877], [0.94, 9.397, 7.426], [4.732, 4.597, 5.488], [8.635, 9.6, 5.575], [7.548, 8.548, 9.511], [4.337, 9.588, 20.935], [4.849, 7.913, 16.392], [8.134, 1.252, 16.111], [3.842, 3.63, 14.986], [2.272, 3.291, 13.714], [7.106, 0.842, 22.695], [1.808, 9.586, 20.729], [0.566, 2.588, 22.317], [7.106, 7.844, 22.706], [10.083, 5.524, 16.352], [7.105, 4.337, 22.701], [4.662, 4.342, 22.743], [4.421, 9.186, 14.868], [4.662, 7.836, 22.746], [4.341, 2.59, 20.93], [5.568, 2.345, 16.903], [4.522, 0.735, 19.102], [8.24, 4.792, 19.031], [7.164, 6.672, 16.984], [2.984, 8.214, 19.006], [5.811, 2.589, 22.324], [9.584, 9.588, 20.938], [4.085, 4.044, 17.085], [0.44, 10.279, 15.743], [6.039, 2.034, 18.885], [4.664, 0.841, 22.746], [7.057, 6.097, 20.746], [5.809, 9.588, 22.327], [1.41, 7.59, 17.057], [4.388, 5.999, 18.042], [9.876, 0.801, 17.008], [0.56, 6.089, 22.32], [1.361, 2.89, 18.593], [0.995, 9.098, 18.522], [0.605, 4.873, 18.737], [3.223, 7.838, 21.214], [5.805, 6.089, 22.327], [2.976, 4.278, 19.152], [1.847, 5.664, 14.062], [8.47, 7.84, 21.228], [0.869, 3.185, 14.942], [7.055, 9.59, 20.742], [6.301, 6.07, 18.763], [4.34, 6.09, 20.927], [9.918, 4.342, 22.748], [6.251, 10.24, 17.186], [1.859, 7.842, 22.693], [5.683, 4.003, 18.686], [9.586, 6.092, 20.934], [2.333, 6.2, 18.545], [7.516, 9.396, 18.578], [2.772, 2.586, 17.354], [3.226, 4.34, 21.212], [0.847, 0.758, 18.54], [3.208, 8.137, 13.881], [1.812, 2.591, 20.729], [5.83, 8.18, 18.873], [1.859, 4.336, 22.686], [4.446, 9.42, 18.008], [3.228, 0.839, 21.212], [8.474, 4.341, 21.226], [9.919, 0.84, 22.746], [9.588, 2.592, 20.934], [0.564, 9.586, 22.319], [2.37, 5.253, 16.693], [8.476, 0.84, 21.224], [1.859, 0.836, 22.683], [6.372, 7.963, 14.549], [9.559, 6.063, 18.365], [1.81, 6.095, 20.733], [9.917, 7.837, 22.75], [7.061, 2.594, 20.74], [10.209, 2.801, 17.3], [8.03, 1.547, 13.096], [2.65, 1.343, 13.338], [2.928, 8.194, 10.763], [7.824, 8.276, 13.517], [0.334, 7.487, 19.267], [5.223, 4.308, 14.154], [8.724, 3.637, 14.788], [10.034, 3.787, 15.823], [5.798, 0.169, 14.309], [6.444, 1.298, 15.712], [3.49, 10.012, 16.392], [1.181, 6.286, 15.71], [8.267, 7.568, 19.161], [4.817, 4.877, 12.586], [0.61, 7.797, 14.508], [5.528, 5.48, 15.416], [6.621, 0.576, 12.764], [1.85, 7.252, 13.288], [9.348, 8.484, 11.511], [7.854, 0.898, 19.067]]}, "run_times": ["melt and quench of 2 cells with the learned potential PET-MAD, 64 runs (165 atoms): 2,324 to 6,083 s each on 4 vCPUs (AMD EPYC, Intel Xeon).", "r²SCAN relaxation, 128 runs (165 atoms): 109 to 715 s each on 16 vCPUs (AMD EPYC, Intel Xeon).", "HSE06 single point, 4 runs (165 atoms): 461 to 932 s each on 16 vCPUs (AMD EPYC, Intel Xeon)."]}